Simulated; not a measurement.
{"material": "amorphous Si₉₅Ta₅ oxide", "family": "silicate, aluminate and oxynitride glasses", "design": {"Al": 0, "Mg": 0, "Sr": 0, "La": 0, "Y": 0, "Sc": 0, "Ta": 5, "Ti": 0, "nitrogen": 0}, "nominal_atomic_percent": {"Si": 31.41, "Ta": 1.65, "O": 66.94}, "method": "A learned potential (a NEP fitted to r²SCAN) cooled 16 melts of about 399 atoms from 4145 K at 7 K/ps in LAMMPS. Anions were kept from pairing in the melts, and any percentage of N in the name is of the anions. The densities and neighbours are the potential's, at 300 K, over the 16 that stayed amorphous. The mean coordination counts the anions around a cation, which lie within 2.1 Å of Si and 2.6 Å of Ta. The neighbours are counted in the same way. The rest are means over small cells, which the potential quenched faster. r²SCAN in the DFT code relaxed the atoms without spin, in a cell whose volume the potential had set, and HSE06 was run on the result. A gap lies between a cell's highest filled and lowest empty levels at Γ, so tail and defect states count. The formation energy is from the elements' crystals and O₂ and N₂ molecules, with no correction. The quench is many orders of magnitude faster than any real melt's, and the glass has no hydrogen or pores, so a deposited film may be denser or lighter. This composition may crystallise or unmix when it is really melted.", "check_against_measurements": {"summary": "This method's density was compared with 56 measurements on bulk silicate, aluminate and oxynitride glasses, of which 23 were new after the potential's last refit. It was 4% low on average and 11% low at worst, in the only glass with Ta, and a change between two glasses was off by 3.7% (root mean square). Only one glass had Ti, and every one with nitrogen also had Mg, Sr, Sc, Y or La. The number density is the same quantity over the known mean mass, so it has the same errors. No deposited film was compared, and nor was any gap, formation energy or coordination number.", "properties": {"density": {"bar": "met", "least_change_taken_as_resolved": "8%"}, "number density": {"bar": "met", "least_change_taken_as_resolved": "8%"}}}, "density_g_per_cm3": {"mean": 2.433, "standard_error": 0.015}, "atoms_per_nm3": {"mean": 65.018, "standard_error": 0.25}, "mean_coordination": {"mean": 4.048, "standard_error": 0.002}, "formation_energy_ev_per_atom": {"mean": -2.913, "standard_error": 0.009}, "r2scan_gap_ev": {"mean": 4.905, "standard_error": 0.097}, "hse06_gap_ev": {"mean": 6.127, "standard_error": 0.1}, "each_glass_density_g_per_cm3": [2.433, 2.411, 2.459, 2.553, 2.415, 2.477, 2.385, 2.403, 2.544, 2.4, 2.306, 2.384, 2.421, 2.43, 2.414, 2.485], "neighbours": {"Si": {"O": {"number": 4.001, "distance_angstrom": 1.624}}, "Ta": {"O": {"number": 4.934, "distance_angstrom": 1.93}}}, "small_cells": {"asked": 6, "relaxed": 6, "with_hse06": 6, "whose_relaxation_ended_early": 0, "with_crystalline_order": 0}, "run_times": ["a learned potential's quench at 7 K/ps in LAMMPS, 4 melts to a run, 4 runs (399 to 400 atoms): 4,268 to 5,563 s each on 4 vCPUs (AMD EPYC).", "a learned potential's quench of 6 small cells in LAMMPS (82 atoms): 304 s on 4 vCPUs (AMD EPYC).", "r²SCAN relaxation, 6 runs (82 atoms): 24 to 51 s each on 16 vCPUs (AMD EPYC, Intel Xeon).", "r²SCAN single point, 6 runs (82 atoms): 5 to 14 s each on 16 vCPUs (AMD EPYC, Intel Xeon).", "HSE06 single point, 6 runs (82 atoms): 16 to 26 s each on 16 vCPUs (AMD EPYC)."]}